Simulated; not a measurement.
{"formula": "MgGa2TeO6", "space_group": "C2/c", "property": "infrared spectrum", "method": {"name": "r²SCAN, from the harmonic vibrations at Γ and the Born charges", "program": "dft", "known_error": "In our tests of r²SCAN on 200 measured infrared and Raman lines of 41 crystals, half of the frequencies were within 1.6% and nine in ten within 7%, soft ones worst, but no intensity was compared with a measurement."}, "notes": ["By symmetry, the optical modes are 14Ag + 16Bg, seen in Raman spectra alone; and 13Au + 14Bu, seen in infrared spectra alone.", "Only a few kinds of bond are examined in naming a mode's motion, so it may also stretch others.", "The lines are at their harmonic, transverse frequencies. Stability away from Γ wasn't calculated. Intensities are areas, averaged over directions and for a mole of the formula as it's written. A relative one has the largest as 100, and is null where symmetry forbids the line. Brackets give the direction of the field that is absorbed. Only the main shares of the kinetic energy are given.", "The values leave out spin–orbit coupling.", "The remaining notes are on the crystal's structure and ground state.", "The gap in r²SCAN is typically 20 to 30% too narrow, by our tests."], "values": {"infrared_active_lines": 27, "strongest_line_cm-1": 385, "its_intensity_km_per_mol": 1237, "total_intensity_km_per_mol": 7709, "highest_polar_longitudinal_frequency_cm-1": 792, "lines": [{"frequency_cm-1": 76, "symmetry": "Bg", "relative_intensity": null, "raman_active": true, "kinetic_energy": "Ga 60%, O 23%"}, {"frequency_cm-1": 102, "symmetry": "Bg", "relative_intensity": null, "raman_active": true, "kinetic_energy": "Te 70%"}, {"frequency_cm-1": 110, "symmetry": "Ag", "relative_intensity": null, "raman_active": true, "kinetic_energy": "Ga 58%, O 33%"}, {"frequency_cm-1": 113, "symmetry": "Bu (⊥ b)", "relative_intensity": 7, "raman_active": false, "kinetic_energy": "Ga 43%, Te 30%, O 21%"}, {"frequency_cm-1": 132, "symmetry": "Ag", "relative_intensity": null, "raman_active": true, "kinetic_energy": "Ga 45%, Te 42%"}, {"frequency_cm-1": 139, "symmetry": "Bu (⊥ b)", "relative_intensity": 0, "raman_active": false, "kinetic_energy": "Ga 38%, Mg 21%, O 21%"}, {"frequency_cm-1": 140, "symmetry": "Bg", "relative_intensity": null, "raman_active": true, "kinetic_energy": "Te 66%, O 19%"}, {"frequency_cm-1": 166, "symmetry": "Bg", "relative_intensity": null, "raman_active": true, "kinetic_energy": "O 36%, Ga 35%, Mg 24%"}, {"frequency_cm-1": 171, "symmetry": "Ag", "relative_intensity": null, "raman_active": true, "kinetic_energy": "Ga 47%, O 35%"}, {"frequency_cm-1": 178, "symmetry": "Au (∥ b)", "relative_intensity": 5, "raman_active": false, "kinetic_energy": "Te 48%, Ga 36%"}, {"frequency_cm-1": 191, "symmetry": "Bu (⊥ b)", "relative_intensity": 12, "raman_active": false, "kinetic_energy": "O 70%, Mg 19%"}, {"frequency_cm-1": 193, "symmetry": "Au (∥ b)", "relative_intensity": 2, "raman_active": false, "kinetic_energy": "Ga 79%"}, {"frequency_cm-1": 203, "symmetry": "Bg", "relative_intensity": null, "raman_active": true, "kinetic_energy": "O 88%"}, {"frequency_cm-1": 208, "symmetry": "Au (∥ b)", "relative_intensity": 6, "raman_active": false, "kinetic_energy": "O 93%"}, {"frequency_cm-1": 214, "symmetry": "Ag", "relative_intensity": null, "raman_active": true, "kinetic_energy": "Ga 48%, O 28%, Te 23%"}, {"frequency_cm-1": 216, "symmetry": "Bu (⊥ b)", "relative_intensity": 53, "raman_active": false, "kinetic_energy": "O 75%, Ga 17%"}, {"frequency_cm-1": 226, "symmetry": "Ag", "relative_intensity": null, "raman_active": true, "kinetic_energy": "O 61%, Ga 30%"}, {"frequency_cm-1": 229, "symmetry": "Bg", "relative_intensity": null, "raman_active": true, "kinetic_energy": "Ga 42%, Mg 38%"}, {"frequency_cm-1": 234, "symmetry": "Bu (⊥ b)", "relative_intensity": 6, "raman_active": false, "kinetic_energy": "Ga 36%, Te 35%, O 23%"}, {"frequency_cm-1": 251, "symmetry": "Au (∥ b)", "relative_intensity": 2, "raman_active": false, "kinetic_energy": "Ga 54%, O 46%"}, {"frequency_cm-1": 263, "symmetry": "Bg", "relative_intensity": null, "raman_active": true, "kinetic_energy": "Ga 44%, O 36%, Mg 19%"}, {"frequency_cm-1": 276, "symmetry": "Au (∥ b)", "relative_intensity": 8, "raman_active": false, "kinetic_energy": "O 69%, Ga 26%"}, {"frequency_cm-1": 278, "symmetry": "Bu (⊥ b)", "relative_intensity": 9, "raman_active": false, "kinetic_energy": "Mg 56%, O 19%, Te 19%"}, {"frequency_cm-1": 308, "symmetry": "Ag", "relative_intensity": null, "raman_active": true, "kinetic_energy": "O 82%"}, {"frequency_cm-1": 317, "symmetry": "Bg", "relative_intensity": null, "raman_active": true, "kinetic_energy": "O 63%, Mg 20%"}, {"frequency_cm-1": 334, "symmetry": "Bg", "relative_intensity": null, "raman_active": true, "kinetic_energy": "O 61%, Mg 16%, Ga 16%"}, {"frequency_cm-1": 334, "symmetry": "Bu (⊥ b)", "relative_intensity": 16, "raman_active": false, "kinetic_energy": "O 82%"}, {"frequency_cm-1": 340, "symmetry": "Ag", "relative_intensity": null, "raman_active": true, "kinetic_energy": "Mg 81%"}, {"frequency_cm-1": 361, "symmetry": "Au (∥ b)", "relative_intensity": 4, "raman_active": false, "kinetic_energy": "Mg 68%"}, {"frequency_cm-1": 379, "symmetry": "Bu (⊥ b)", "relative_intensity": 52, "raman_active": false, "kinetic_energy": "O 60%, Mg 22%"}, {"frequency_cm-1": 382, "symmetry": "Ag", "relative_intensity": null, "raman_active": true, "kinetic_energy": "O 92%"}, {"frequency_cm-1": 385, "symmetry": "Bu (⊥ b)", "relative_intensity": 100, "raman_active": false, "kinetic_energy": "O 55%, Mg 36%"}, {"frequency_cm-1": 390, "symmetry": "Bg", "relative_intensity": null, "raman_active": true, "kinetic_energy": "Mg 49%, O 35%"}, {"frequency_cm-1": 397, "symmetry": "Au (∥ b)", "relative_intensity": 65, "raman_active": false, "kinetic_energy": "O 74%, Ga 18%"}, {"frequency_cm-1": 414, "symmetry": "Bu (⊥ b)", "relative_intensity": 64, "raman_active": false, "kinetic_energy": "O 65%, Ga 23%"}, {"frequency_cm-1": 422, "symmetry": "Bg", "relative_intensity": null, "raman_active": true, "kinetic_energy": "O 83%"}, {"frequency_cm-1": 438, "symmetry": "Ag", "relative_intensity": null, "raman_active": true, "kinetic_energy": "O 89%"}, {"frequency_cm-1": 452, "symmetry": "Au (∥ b)", "relative_intensity": 19, "raman_active": false, "kinetic_energy": "O 91%"}, {"frequency_cm-1": 467, "symmetry": "Bu (⊥ b)", "relative_intensity": 11, "raman_active": false, "kinetic_energy": "O 85%"}, {"frequency_cm-1": 473, "symmetry": "Bg", "relative_intensity": null, "raman_active": true, "kinetic_energy": "O 64%, Ga 31%"}, {"frequency_cm-1": 490, "symmetry": "Ag", "relative_intensity": null, "raman_active": true, "kinetic_energy": "O 94%"}, {"frequency_cm-1": 498, "symmetry": "Au (∥ b)", "relative_intensity": 10, "raman_active": false, "kinetic_energy": "O 90%"}, {"frequency_cm-1": 510, "symmetry": "Bg", "relative_intensity": null, "raman_active": true, "kinetic_energy": "O 85%"}, {"frequency_cm-1": 540, "symmetry": "Au (∥ b)", "relative_intensity": 0, "raman_active": false, "kinetic_energy": "O 90%"}, {"frequency_cm-1": 559, "symmetry": "Ag", "relative_intensity": null, "raman_active": true, "kinetic_energy": "O 85%"}, {"frequency_cm-1": 591, "symmetry": "Bg", "relative_intensity": null, "raman_active": true, "kinetic_energy": "O 94%", "motion": "stretches Ga–O"}, {"frequency_cm-1": 599, "symmetry": "Bu (⊥ b)", "relative_intensity": 71, "raman_active": false, "kinetic_energy": "O 91%", "motion": "stretches Ga–O"}, {"frequency_cm-1": 610, "symmetry": "Au (∥ b)", "relative_intensity": 44, "raman_active": false, "kinetic_energy": "O 92%", "motion": "stretches Ga–O"}, {"frequency_cm-1": 633, "symmetry": "Ag", "relative_intensity": null, "raman_active": true, "kinetic_energy": "O 91%", "motion": "stretches Ga–O"}, {"frequency_cm-1": 671, "symmetry": "Bg", "relative_intensity": null, "raman_active": true, "kinetic_energy": "O 90%", "motion": "stretches Ga–O"}, {"frequency_cm-1": 698, "symmetry": "Bu (⊥ b)", "relative_intensity": 23, "raman_active": false, "kinetic_energy": "O 95%", "motion": "stretches Ga–O"}, {"frequency_cm-1": 700, "symmetry": "Ag", "relative_intensity": null, "raman_active": true, "kinetic_energy": "O 94%", "motion": "stretches Ga–O"}, {"frequency_cm-1": 711, "symmetry": "Bu (⊥ b)", "relative_intensity": 32, "raman_active": false, "kinetic_energy": "O 89%", "motion": "stretches Ga–O"}, {"frequency_cm-1": 717, "symmetry": "Au (∥ b)", "relative_intensity": 0, "raman_active": false, "kinetic_energy": "O 93%", "motion": "stretches Ga–O"}, {"frequency_cm-1": 724, "symmetry": "Ag", "relative_intensity": null, "raman_active": true, "kinetic_energy": "O 93%", "motion": "stretches Ga–O"}, {"frequency_cm-1": 771, "symmetry": "Au (∥ b)", "relative_intensity": 3, "raman_active": false, "kinetic_energy": "O 97%", "motion": "stretches Ga–O"}, {"frequency_cm-1": 778, "symmetry": "Bg", "relative_intensity": null, "raman_active": true, "kinetic_energy": "O 96%", "motion": "stretches Ga–O"}]}, "structure": {"cell": {"a": 10.369, "b": 8.609, "c": 5.509, "beta": 103.03}, "sites": [["Mg", "4e", 0, 0.0926, 0.25], ["Ga", "8f", 0.2126, 0.4009, 0.2628], ["Te", "4e", 0, 0.7174, 0.25], ["O", "8f", 0.0994, 0.1075, 0.6406], ["O", "8f", 0.1173, 0.2358, 0.1021], ["O", "8f", 0.1658, 0.4303, 0.559]], "relaxed_in": "r²SCAN", "starting_structure": "a calculated one from the Alexandria database"}, "ground_state": {"method": "r²SCAN", "program": "dft", "energy_above_hull_meV_per_atom": 57, "magnetic_order": "none"}, "notes_on_the_results": {"notes": ["The Born charges, as means over directions and each element's atoms, are 2.14 for Mg, 3.02 for Ga, 4.82 for Te and −2.17 for O. A line's dipole needn't follow from the mean Born charges, since their principal values run from 1.68 to 2.41 for Mg and from −3.32 to −1.23 for O."]}, "run_times": {"this_property": ["r²SCAN DFPT Γ-point phonons, permittivity and Born charges with their ground state (20 atoms, 48 k-points, further k-points of its own for the field's response): 86 s on 16 vCPUs (Intel Xeon)."]}}